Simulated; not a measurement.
{"formula": "Sc2AuSe", "space_group": "R-3m", "property": "relaxed structure and formation energy", "method": {"name": "r²SCAN", "program": "our DFT code", "known_error": "On compounds other than oxides and halides in our tests, it missed measured formation enthalpies by 0.06 eV per atom and volumes by 1.6% on average. Its competing phases and elements may have used any of our builds. Put on one zero, their energies agreed within 0.13 meV per atom in nine of ten, but about one magnetic run in fifty ended in another state."}, "notes": ["A learned potential took the relaxation's first steps, and DFT finished it. No distortion of lower symmetry was looked for, except any that an order of spins or orbitals brings, so the crystal may be unstable against one.", "The values with spin–orbit coupling rest on a further run, with no atom moved. All the others leave it out. In our tests on six compounds, our DFT code and VASP differed by 0.01 eV per atom on average in the coupling's effect on the formation energy.", "The hull is built from a list of measured and predicted phases of these elements, in the same method. Most of those were relaxed by a learned potential and then loosely by DFT, which in a few left the potential's cell as it was.", "In our tests the cohesive energies of 22 transition metals missed by 0.4 eV per atom on average, and a compound carries its elements' errors in proportion.", "The states at the Fermi level are averaged over about 0.1 eV.", "The formation energy is relative to hcp Sc (ferromagnetic in r²SCAN, unlike the real metal; the moments lower that metal by about 40 meV per Sc atom), fcc Au and trigonal Se.", "Our list of phases has no other structure of this formula, so none was compared."], "structure": {"cell": {"a": 3.727, "c": 20.974}, "sites": [["Sc", "6c", 0, 0, 0.2486], ["Au", "3a", 0, 0, 0], ["Se", "3b", 0, 0, 0.5]], "relaxed_in": "r²SCAN", "before_relaxation": {"source": "a calculated one from the Alexandria database", "space_group": "R-3m", "cell": {"a": 3.739, "c": 21.085}, "sites": [["Sc", "6c", 0, 0, 0.2474], ["Au", "3a", 0, 0, 0], ["Se", "3b", 0, 0, 0.5]]}}, "values": {"formation_energy_eV_per_atom": -1.266, "energy_above_hull_meV_per_atom": 82, "cohesive_energy_eV_per_atom": 4.77, "band_gap_eV": 0.0, "states_at_fermi_level_per_eV_per_atom": 0.48, "unenhanced_sommerfeld_coefficient_mJ_per_K2_per_mol_of_atoms": 1.12, "density_g_per_cm3": 7.22, "volume_Å3_per_atom": 21.03, "magnetic_order": "none", "formation_energy_with_spin_orbit_eV_per_atom": -1.289, "band_gap_with_spin_orbit_eV": 0.0, "states_at_fermi_level_with_spin_orbit_per_eV_per_atom": 0.51, "dimensions_of_bonding": 3, "is_polar": false, "nearest_neighbours_Å": {"Sc–Se": 2.75, "Sc–Au": 2.79}, "neighbours": {"Sc": "3 Se at 2.75 Å and 3 Au at 2.79 Å", "Au": "6 Sc at 2.79 Å [octahedron, angles 84 to 96°]", "Se": "6 Sc at 2.75 Å [SeSc₆ octahedron, angles 85 to 95°]"}, "shortest_distances_of_other_pairs_Å": {"Sc–Sc": 3.73, "Au–Au": 3.73}, "lowest_mixture_of_other_formulas": [{"formula": "ScSe", "space_group": "P6_3/mmc", "share_of_atoms": 0.5, "formation_energy_eV_per_atom": -1.836, "structure_is_by_analogy": true}, {"formula": "ScAu", "space_group": "Cmcm", "share_of_atoms": 0.5, "formation_energy_eV_per_atom": -0.86, "structure_is_by_analogy": true}], "energy_above_that_mixture_meV_per_atom": 82}, "notes_on_the_results": {"notes": ["Through its 3 Se, Sc shares edges with 3 Sc, and corners with 9 Sc (Sc–Se–Sc 85 to 180°). That count leaves out Au.", "The ScSe in the mixture lies 33 meV per atom below a measured form, which is in space group Fm-3m (COD 1537916).", "The ScAu in the mixture lies 5 meV per atom below a measured form, which is in space group Pm-3m (COD 1510291).", "No lower state came from starting with parallel spins."]}, "run_times": {"relaxation_and_ground_state": ["The learned potential PET-MAD, first guess at the structure, which DFT may not use (4 atoms): 10 s on 4 vCPUs (Intel Xeon).", "Our DFT code, r²SCAN single point, 4 runs (4 atoms): from 6 s (108 k-points, spin-polarised) to 12 s (400 k-points, spin-polarised, light settings) on 4 vCPUs (Intel Xeon), summing to 33 s.", "Our DFT code, r²SCAN relaxation (4 atoms, 500 k-points, 5 steps): 14 s on 4 vCPUs (Intel Xeon).", "Our DFT code, r²SCAN relaxation (4 atoms, 2,916 k-points, 4 steps): 18 s on 16 vCPUs (Intel Xeon).", "Our DFT code, r²SCAN single point with band energies (4 atoms, 578 k-points, bands at 300 k-points): 15 s on 4 vCPUs (Intel Xeon).", "Our DFT code, r²SCAN single point with density of states (4 atoms, 2,048 k-points): 22 s on 4 vCPUs (Intel Xeon).", "Our DFT code, r²SCAN+SOC single point with density of states (4 atoms, 2,048 k-points): 25 s on 16 vCPUs (Intel Xeon).", "Together these used 18 vCPU-minutes."]}}